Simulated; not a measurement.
{"formula": "AuTeBr7", "space_group": "P-1", "property": "Mössbauer parameters", "of": {"nucleus": "197Au"}, "method": {"name": "r²SCAN+rVV10", "program": "dft", "known_error": "Those of linear gold(I) were 11 to 38% too small, and those of square-planar gold(III) up to 1.9 mm/s off, most of all where the measured one is near zero."}, "notes": ["Spin–orbit coupling is left out, which can move the gradients at and beside Au and Te. In our tests it moved some heavy elements' by next to nothing, and Bi's in Bi₂Se₃ by over half."], "caution": "The crystal's structure or ground state is in some doubt; see the notes after the results.", "structure": {"cell": {"a": 7.891, "b": 9.153, "c": 8.917, "alpha": 80.7, "beta": 81.21, "gamma": 74.49}, "sites": [["Au", "2i", 0.114, 0.2995, 0.4306], ["Te", "2i", 0.2425, 0.7483, 0.1995], ["Br", "2i", 0.1415, 0.1232, 0.6687], ["Br", "2i", 0.0906, 0.468, 0.1867], ["Br", "2i", 0.1694, 0.8055, 0.9255], ["Br", "2i", 0.2102, 0.6654, 0.5447], ["Br", "2i", 0.3051, 0.0007, 0.2133], ["Br", "2i", 0.4338, 0.2601, 0.3976], ["Br", "2i", 0.4351, 0.3807, 0.8558]], "relaxed_in": "r²SCAN+rVV10", "starting_structure": "a guess, made by putting other elements into another crystal's structure, and relaxing or resizing it with learned potentials"}, "values": {"sites": {"Au": {"isomer_shift_mm_per_s": null, "quadrupole_splitting_mm_per_s": 0.49, "Vzz_1e21_V_per_m2": 4.31, "asymmetry": 0.67, "Vzz_axis": "at 86° to its shortest bond (to Br)"}}}, "ground_state": {"method": "r²SCAN+rVV10", "program": "dft", "energy_above_hull_meV_per_atom": 12, "magnetic_order": "none"}, "notes_on_the_results": {"notes": ["The parameters are for atoms at rest. Velocities are for the γ ray of 77.3 keV. The splitting has the sign of eQVzz, for the ground level's tabulated quadrupole moment Q of +547 mb (Stone, IAEA, INDC(NDS)-0833, 2021).", "At Au the isomer shift comes out as +0.62 mm/s.", "By Löwdin's projections in the DFT code, Au's d orbitals hold 9.37 electrons, and dxy + dx²−y² − (dxz + dyz)/2 − dz² is −0.48, with z along the axis of Vzz. These counts move charge from anions to cations, so they compare only between sites with like neighbours, and to about 0.03 electron. A positive imbalance makes Vzz more positive, but uneven p orbitals, which aren't counted, often outweigh it.", "The isomer shift is against a source in Pt, from the density at the nucleus by a straight line that is fitted to the measured shifts of 12 sites. It misses those by nearly a fifth of their range, so the shift isn't given as a value.", "The remaining notes are on the crystal's structure and ground state.", "The crystal's relaxation moved far from the starting structure.", "In our tests on crystals of molecules, so narrow a gap in r²SCAN+rVV10 was typically 25 to 40% narrower than HSE06's."]}, "run_times": {"this_property": ["r²SCAN+rVV10 single point with electric field gradients (18 atoms, 72 k-points): 1.9 min on 4 vCPUs (Intel Xeon).", "r²SCAN+rVV10 single point (18 atoms, 72 k-points): 29 s on 16 vCPUs (Intel Xeon).", "Together these used 15 vCPU-minutes."]}}